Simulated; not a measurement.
{"formula": "Tl2MnCl6", "space_group": "Fm-3m", "property": "altermagnetism and spin splitting", "method": {"name": "r²SCAN+U+rVV10 (U = 1.7 eV on Mn)", "program": "dft", "known_error": "Its classing of a given order agreed with a second analysis for all 137 antiferromagnets in our tests, so it is as sure as the calculated order and structure."}, "notes": ["The values leave out spin–orbit coupling.", "The remaining notes are on the crystal's structure and ground state.", "In our tests on five chlorides and bromides, the gap in r²SCAN with a U was up to 1.5 eV too narrow.", "r²SCAN+U+rVV10 can choose the wrong magnetic order, or give one to a crystal that really has none."], "structure": {"cell": {"a": 9.627}, "sites": [["Tl", "8c", 0.25, 0.25, 0.25], ["Mn", "4a", 0, 0, 0], ["Cl", "24e", 0.2374, 0, 0]], "relaxed_in": "r²SCAN+U+rVV10 (U = 1.7 eV on Mn)", "starting_structure": "a calculated one from the Alexandria database"}, "values": {"is_altermagnet": false, "largest_spin_moment_within_a_sphere_μB": 3.13}, "ground_state": {"method": "r²SCAN+U+rVV10", "program": "dft", "energy_above_hull_meV_per_atom": 46, "magnetic_order": "antiferromagnetic"}, "notes_on_the_results": {"notes": ["In the calculated order, spins are opposed in 2/3 of the Mn–Mn pairs at 6.81 Å and in none at 9.63 Å. The real crystal's pattern can be another.", "It isn't an altermagnet, since a translation takes one spin's atoms to the other's, which makes the two spins' bands the same at every k-point. None of the orders that were searched is one."]}}